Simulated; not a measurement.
{"formula": "Pt2GaGe", "space_group": "Pmmn", "property": "optical response and colour of a metal", "method": {"name": "r²SCAN", "program": "dft", "known_error": "In our tests on 21 metals, its reflectance near 633 nm missed the measured one by 4 percentage points in the median, but by 19 to 28 in copper, TiN and AuAl₂, and in an earlier test by 38 in VN."}, "notes": ["The spectrum is that of independent particles, without local fields or spin–orbit coupling. The free electrons' damping isn't calculated, but taken as 0.1 eV. The transitions between bands are smeared by 0.1 eV, and their lifetimes, which would smooth peaks and dips, are left out.", "A reflectance is a flat surface's at normal incidence, and the colour is that of its mirror reflection in daylight. They and ε are means over polarisations. The film is free-standing and has that mean ε, and the sunlight is AM1.5G. The sphere is far smaller than the wavelength, and a value for a range is a mean over photon energy. The dip is the lowest clear local minimum from 390 to 750 nm, and its place is only rough.", "The lowest plasmon is taken as the first energy at which ε₁ rises through zero with an ε₂ under 2, or under 5 if that zero is sharp. The strongest peak of energy loss can lie far higher. Over 8 eV ε₁ often grazes zero, so the plasmon can be many eV wide, and another zero could have counted. Its energy hasn't been tested against measurement."], "values": {"unscreened_plasma_energy_of_free_electrons_eV": 7.33, "least_unscreened_plasma_energy_over_polarisations_eV": 5.89, "polarisation_of_plasmon_and_onset": "along a", "lowest_plasmon_eV": 17.79, "interband_onset_eV": null, "reflectance_percent": {"450 nm": 52, "550 nm": 57, "633 nm": 55, "650 nm": 55}, "permittivity_at_633_nm": {"ε1": -9.3, "ε2": 14}, "dip_in_reflectance": {"wavelength_nm": 490, "reflectance_percent": 48}, "interband_ε2": {"0.5 eV": 28, "0.75 eV": 12, "1 eV": 9.5, "1.25 eV": 11, "1.5 eV": 15, "2 eV": 12, "3 eV": 9.5, "5 eV": 8.5}, "plasmonic_quality_−ε1/ε2_at_633_nm": 0.68, "colour_CIELAB": {"L*": 79, "a*": 1, "b*": 4, "C*": 4}, "sunlight_absorbed_by_an_opaque_piece_percent": 33, "daylight_through_a_10_nm_film_percent": 37, "width_of_hyperbolic_range_eV": 0.25, "absorption_of_a_small_sphere_in_water_um2_per_um3": {"400 to 700 nm": 16, "700 to 1350 nm": 8.1}, "mean_interband_ε2_from_800_to_2500_nm": 13}, "structure": {"origin_choice": 2, "cell": {"a": 3.811, "b": 5.403, "c": 6.605}, "sites": [["Pt", "4e", 0.25, 0.5009, 0.2435], ["Ga", "2a", 0.25, 0.25, 0.5791], ["Ge", "2b", 0.25, 0.75, 0.9118]], "relaxed_in": "r²SCAN", "starting_structure": "a calculated one from the Alexandria database"}, "ground_state": {"method": "r²SCAN", "program": "dft", "energy_above_hull_meV_per_atom": 33, "magnetic_order": "none"}, "notes_on_the_results": {"notes": ["The free electrons' plasma energy is 7.33 eV (8.2 along a, 5.9 along b and 7.7 along c). The plasmon is given for light polarised along a, where the crystal conducts best. That polarisation's ε₁ first rises through zero at 5.19 eV, but with an ε₂ of 5.7 that is too damped to count as a plasmon. The lowest zero that is sharp, or has little loss, is the plasmon at 17.79 eV. By axis, the lowest plasmons are: none under 8 eV (a zero at 5.19 eV is too damped) along a, 1.74 eV along b and none under 8 eV (a zero at 5.24 eV is too damped) along c.", "Up to 8 eV, the mean ε₂ of the transitions between bands has local peaks of 16 at 1.7 eV, 12 at 2.7 eV and 9.5 at 5.4 eV. For light polarised along a, the ε₂ of the transitions between bands is already over 1 at 0.3 eV, the lowest energy that is looked at, so no onset is given. A clear window, in which it stays under 1 just above the plasmon, is looked for only where the plasmon lies under 5 eV.", "At 633 nm, by axis, ε is −16 + 17i along a, 4.5 + 4.0i along b and −17 + 20i along c. Depending on the polarisation, it reflects 73% along a, 21% along b and 72% along c, a contrast of 51 points by the unrounded values.", "Between 0.5 and 5 eV, a small sphere of it in water absorbs with its most prominent peak at 1.62 eV, where its cross-section for each volume is 18 μm² per μm³ and ε is −2.7 + 4.0i for the polarisation that absorbs most. By 5 eV that cross-section has risen further, to 59. The sphere's plasmon needs ε₁ near −3.5 and a small ε₂.", "From 2.04 eV to 2.29 eV the crystal is hyperbolic: ε₁ is negative for one polarisation and positive for another, and in both larger in size than ε₂. The loss matters least at 2.20 eV, where ε is −13 + 11i along a, 7.7 + 6.5i along b and −13 + 13i along c. Its lower end is set by the negative ε₁, and just beyond it ε is −15 + 15i along a. Its upper end is set by the negative ε₁, and just beyond it ε is −9.6 + 9.8i along a.", "The remaining notes are on the crystal's structure and ground state.", "The crystal's relaxation began in space group P2_1/m with 8 atoms in the primitive cell, and ended within 0.03 Å of the higher symmetry of space group Pmmn.", "The crystal lies 33 meV per atom above another structure of this formula, one built by analogy with a form of Pt₂GeSi, in space group P2_1/m."]}, "run_times": {"this_property": ["r²SCAN single point with independent-particle optics (8 atoms, 450 k-points, 225-point k-mesh for the optics, 127 bands, k·p interpolation between the k-points): 3.2 min on 4 vCPUs (Intel Xeon)."]}}